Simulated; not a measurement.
{"formula": "Tl4CePu3Se8", "space_group": "R-3m", "property": "magnetic ground state among collinear orders", "method": {"name": "r²SCAN+rVV10", "program": "dft", "known_error": "On compounds of Ce, Yb and the actinides in our tests, it told rightly whether a magnet has a net moment or is an antiferromagnet in 29 of 41, and gave moments to 30 of 43 that have no magnetic order."}, "notes": ["The moments are spins alone, and a site's is that within a sphere whose radius is about 0.4 of its atom's shortest bond.", "A label such as Se1 counts that element's sites, in the structure's order.", "The values with spin–orbit coupling rest on a further run, with no atom moved and the spins started along c. All the others leave it out. A small change in Ce's spin doesn't show that the coupling matters little.", "r²SCAN leaves the 4f electron of trivalent Ce at the Fermi level, which can make an insulator a metal. A partly filled 4f shell has several states in r²SCAN, and a calculation can end in one that is up to 0.1 eV per atom above the lowest.", "A partly filled 5f shell has several states in r²SCAN, and a calculation can end in one that is up to 0.1 eV per atom above the lowest, with another gap and another ranking of the magnetic orders.", "The moments on plutonium are the spins alone, without the orbital moment, which opposes the spin and is usually as large or larger. The real moments on plutonium, and their order, may be quite different, or they may vanish. With five 5f electrons plutonium's real moment is about 1 μB at most, and with six it is zero, so a larger spin here doesn't mean a larger real moment.", "r²SCAN puts the filled 5f levels of plutonium too high and the empty ones too low, so the real gap may be much wider than r²SCAN's.", "The moment on Ce is the spin alone, without the orbital moment, which opposes the spin and is usually larger."], "caution": "Some of these results are doubtful; see the notes after them.", "structure": {"cell": {"a": 8.554, "c": 22.824}, "sites": [["Tl", "3a", 0, 0, 0], ["Tl", "9e", 0.5, 0, 0], ["Ce", "3b", 0, 0, 0.5], ["Pu", "9d", 0.5, 0, 0.5], ["Se", "6c", 0, 0, 0.2357], ["Se", "18h", 0.1652, 0.8348, 0.0966]], "relaxed_in": "r²SCAN+rVV10", "starting_structure": "a calculated one from the Alexandria database"}, "values": {"magnetic_order": "antiferromagnetic", "kind_of_order_is_decided_in_this_method": true, "net_moment_μB_per_formula_unit": 0.0, "site_moments_μB": {"Ce": [1.01, -1.01], "Pu": [4.84, -4.84], "Se1": [0.07, -0.07], "Se2": [0.06, -0.06]}, "with_spin_orbit": {"sizes_of_spin_moments_μB": {"Ce": 1.0, "Pu": 4.66}}, "without_it_on_the_same_k_points": {"sizes_of_spin_moments_μB": {"Ce": 1.01, "Pu": 4.84}}, "list_of_orders": [{"order": "the ground state's order (spins opposed in none of the Pu–Pu pairs at 4.28 Å, none at 7.41 Å and all of the Ce–Pu pairs at 8.00 Å)", "energy_meV_per_magnetic_atom": -52}, {"order": "spins opposed in 2/3 of the Pu–Pu pairs at 4.28 Å, 2/3 at 7.41 Å and 1/3 of the Ce–Pu pairs at 8.00 Å", "energy_meV_per_magnetic_atom": -42}, {"order": "spins opposed in 2/3 of the Pu–Pu pairs at 4.28 Å, 2/3 at 7.41 Å and 2/3 of the Ce–Pu pairs at 8.00 Å", "energy_meV_per_magnetic_atom": -25}, {"order": "parallel spins", "energy_meV_per_magnetic_atom": 0}]}, "ground_state": {"method": "r²SCAN+rVV10", "program": "dft", "energy_above_hull_meV_per_atom": 0}, "notes_on_the_results": {"notes": ["By their coarse meshes of k-points, the list's energies can be several meV off.", "Pu spins are parallel out to 7.41 Å, and opposed in all of the Pu–Pu pairs at 8.00 Å and in none at 8.55 Å. Ce spins are parallel out to 8.55 Å, and opposed in all of the Ce–Ce pairs at 9.07 Å and in all at 12.47 Å. The spins form alternating (001) layers, 7.6 Å apart.", "This is the lowest state found from seven collinear starts. The list's distances and energies, per Ce or Pu atom, are from rougher runs with fewer k-points, on the structure relaxed from parallel spins. With the full k-points, and relaxed only where that promised a gain, this state lies 1.1 meV per Ce or Pu atom below parallel spins. Relaxing this order promised next to no gain, so its structure is the one to which the parallel start relaxed. The list leaves out further states, from +12.9 up.", "The list's differences are far larger than the final runs', so its states probably have other fillings of the orbitals, and those differences aren't couplings of the spins.", "The ground state's band edges weren't searched for again with spin–orbit coupling, so its gap with that may be too wide."]}}